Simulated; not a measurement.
{"formula": "Ag12Zn3Ga", "space_group": "P4/mmm", "property": "optical response and colour of a metal", "method": {"name": "r²SCAN", "program": "dft", "known_error": "In our tests on 21 metals, its reflectance near 633 nm missed the measured one by 4 percentage points in the median, but by 19 to 28 in copper, TiN and AuAl₂, and in an earlier test by 38 in VN."}, "notes": ["The spectrum is that of independent particles, without local fields or spin–orbit coupling. The free electrons' damping isn't calculated, but taken as 0.1 eV. The transitions between bands are smeared by 0.1 eV, and their lifetimes, which would smooth peaks and dips, are left out.", "A reflectance is a flat surface's at normal incidence, and the colour is that of its mirror reflection in daylight. They and ε are means over polarisations. The film is free-standing and has that mean ε, and the sunlight is AM1.5G. The sphere is far smaller than the wavelength, and a value for a range is a mean over photon energy.", "r²SCAN puts the filled d bands of Ag too high, so any transitions from them begin too low, in a true metal by some tenths of an eV.", "The lowest plasmon is taken as the first energy at which ε₁ rises through zero with an ε₂ under 2, or under 5 if that zero is sharp."], "structure": {"cell": {"a": 4.051, "c": 16.172}, "sites": [["Ag", "1a", 0, 0, 0], ["Ag", "1b", 0, 0, 0.5], ["Ag", "2g", 0, 0, 0.2484], ["Ag", "4i", 0, 0.5, 0.1241], ["Ag", "4i", 0, 0.5, 0.373], ["Zn", "1c", 0.5, 0.5, 0], ["Zn", "2h", 0.5, 0.5, 0.2483], ["Ga", "1d", 0.5, 0.5, 0.5]], "relaxed_in": "r²SCAN", "starting_structure": "a calculated one from the Alexandria database"}, "values": {"unscreened_plasma_energy_of_free_electrons_eV": 7.68, "least_unscreened_plasma_energy_over_polarisations_eV": 7.37, "polarisation_of_plasmon_and_onset": "none, as they are those of the mean ε", "lowest_plasmon_eV": null, "interband_onset_eV": null, "reflectance_percent": {"450 nm": 80, "550 nm": 84, "633 nm": 85, "650 nm": 86}, "permittivity_at_633_nm": {"ε1": -18, "ε2": 7.2}, "interband_ε2": {"0.5 eV": 96, "0.75 eV": 33, "1 eV": 15, "1.25 eV": 8.8, "1.5 eV": 7.3, "2 eV": 6.3, "3 eV": 2.5, "5 eV": 3.9}, "plasmonic_quality_−ε1/ε2_at_633_nm": 2.6, "colour_CIELAB": {"L*": 93, "a*": 0, "b*": 4, "C*": 4}, "sunlight_absorbed_by_an_opaque_piece_percent": 13, "daylight_through_a_10_nm_film_percent": 39, "width_of_hyperbolic_range_eV": 0.0, "absorption_of_a_small_sphere_in_water_um2_per_um3": {"400 to 700 nm": 27, "700 to 1350 nm": 1.2}, "mean_interband_ε2_from_800_to_2500_nm": 25}, "ground_state": {"method": "r²SCAN", "program": "dft", "energy_above_hull_meV_per_atom": 24, "magnetic_order": "none"}, "notes_on_the_results": {"notes": ["The free electrons' plasma energy is 7.68 eV (7.8 across c and 7.4 along c). The mean ε₁ first rises through zero at 7.43 eV, but with an ε₂ of 2.3 that is too damped to count as a plasmon. With such a loss a zero counts only if its width is under a fifth of its energy, and this one's width is 7.37 eV. The mean ε has no plasmon up to 23 eV.", "Up to 8 eV, the mean ε₂ of the transitions between bands has a local peak of 6.0 at 3.6 eV. It is already over 1 at 0.3 eV, the lowest energy that is looked at, so no onset is given.", "Between 0.5 and 5 eV, a small sphere of it in water absorbs with its most prominent peak at 3.12 eV, where its cross-section for each volume is 113 μm² per μm³ and ε is −3.7 + 2.9i for the polarisation that absorbs most. The sphere's plasmon needs ε₁ near −3.5 and a small ε₂."]}, "run_times": {"this_property": ["r²SCAN single point with independent-particle optics (16 atoms, 256 k-points, 128-point k-mesh for the optics, 223 bands, k·p interpolation between the k-points): 8.3 min on 4 vCPUs (Intel Xeon)."]}}